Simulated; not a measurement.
{"formula": "Rb3CuNi2F9", "space_group": "C2/m", "property": "relaxed structure and formation energy", "method": {"name": "r²SCAN+U (U = 2.4 eV on Ni)", "program": "dft", "known_error": "On oxides and halides with a U in our tests, it missed measured formation enthalpies by 0.03 eV per atom and volumes by 1% on average. Its competing phases and elements may have used any of our builds. Put on one zero, their energies agreed within 0.13 meV per atom in nine of ten, but about one magnetic run in fifty ended in another state."}, "notes": ["A learned potential took the relaxation's first steps, and DFT finished it. No distortion of lower symmetry was looked for, except any that an order of spins or orbitals brings, so the crystal may be unstable against one.", "The hull is built from a list of measured and predicted phases of these elements, in the same method. Most of those were relaxed by a learned potential and then loosely by DFT, which in a few left the potential's cell as it was.", "The energies of the metals with a U, and of O₂, F₂ and Cl₂, each have a shift that is fitted to measured formation enthalpies.", "In our tests on fluorides of Cr and Co, the method favoured the metal's higher valence by about 0.2 eV per metal atom, which bears on the energy above the hull.", "A label such as Rb1 counts that element's sites, in the structure's order.", "The formation energy is relative to bcc Rb, fcc Cu, Ni's fitted energy and F₂'s fitted energy.", "Our list of phases has no other structure of this formula, so none was compared.", "Its gap is called direct or indirect in the zone of the magnetic cell, which is twice as large as the crystal's primitive cell and folds its bands.", "r²SCAN+U can choose the wrong magnetic order, or give one to a crystal that really has none."], "caution": "Some of these results are doubtful; see the notes after them.", "values": {"formation_energy_eV_per_atom": -2.551, "energy_above_hull_meV_per_atom": 13, "band_gap_eV": 1.31, "gap_is_direct": false, "least_direct_gap_eV": 1.33, "density_g_per_cm3": 4.93, "volume_Å3_per_atom": 13.66, "magnetic_order": "antiferromagnetic", "kind_of_order_is_decided_in_this_method": true, "net_moment_μB_per_formula_unit": 0.0, "dimensions_of_bonding": 3, "is_polar": false, "nearest_neighbours_Å": {"Cu–F": 1.95, "Ni–F": 1.97, "Rb–F": 2.79}, "neighbours": {"Rb1 and Rb2": "12 F at 2.79 to 2.96 Å [RbF₁₂ cuboctahedron]", "Cu": "6 F (4 at 1.95 and 2 at 2.30 Å) [CuF₆ octahedron, uneven bonds]", "Ni": "6 F at 1.97 to 2.07 Å [NiF₆ octahedron]", "F1 and F2": "2 Ni at 2.02 to 2.07 Å (180° apart) and 4 Rb at 2.84 to 2.91 Å", "F3": "1 Ni at 1.97 Å, 1 Cu at 2.30 Å (Ni–F–Cu 178°) and 4 Rb (1 at 2.79, 2 at 2.85 and 1 at 2.89 Å)", "F4": "1 Cu at 1.95 Å, 1 Ni at 2.06 Å (Cu–F–Ni 178°) and 4 Rb at 2.89 to 2.96 Å"}, "shortest_distances_of_other_pairs_Å": {"Rb–Cu": 3.51, "Rb–Ni": 3.52, "Rb–Rb": 3.99}, "lowest_mixture_of_other_formulas": [{"formula": "RbNiF3", "space_group": "Pm-3m", "share_of_atoms": 0.667, "formation_energy_eV_per_atom": -2.649, "structure_is_by_analogy": true}, {"formula": "RbCuF3", "space_group": "I4/mcm", "share_of_atoms": 0.333, "formation_energy_eV_per_atom": -2.392, "structure_is_from": "the Materials Project"}], "energy_above_that_mixture_meV_per_atom": 13}, "structure": {"cell": {"a": 10.179, "b": 5.683, "c": 7.091, "beta": 92.74}, "sites": [["Rb", "2a", 0, 0, 0], ["Rb", "4i", 0.3301, 0, 0.6665], ["Cu", "2c", 0, 0, 0.5], ["Ni", "4i", 0.3372, 0, 0.1649], ["F", "2b", 0, 0.5, 0], ["F", "4e", 0.25, 0.25, 0], ["F", "4i", 0.1837, 0, 0.3237], ["F", "8j", 0.0762, 0.2435, 0.6647]], "relaxed_in": "r²SCAN+U (U = 2.4 eV on Ni)", "before_relaxation": {"source": "a calculated one from the Alexandria database", "space_group": "P-3m1", "cell": {"a": 5.856, "c": 7.174}, "sites": [["Rb", "1a", 0, 0, 0], ["Rb", "2d", "1/3", "2/3", 0.3345], ["Cu", "1b", 0, 0, 0.5], ["Ni", "2d", "1/3", "2/3", 0.8353], ["F", "3e", 0.5, 0, 0], ["F", "6i", 0.1674, 0.8326, 0.6674]]}}, "notes_on_the_results": {"notes": ["The crystal's relaxation began in space group P-3m1 with 15 atoms in the primitive cell, and didn't keep that symmetry.", "Through its 6 F, Cu shares corners with 6 Ni. Through its 6 F, Ni shares corners with 3 Cu and 3 Ni (Ni–F–Ni 180°). That count leaves out Rb.", "The RbNiF₃ in the mixture lies 2 meV per atom below a measured form, which is in space group P6_3/mmc (COD 1526766).", "Occupations of the d shells' natural orbitals, out of 1 for each spin, with U = 2.4 eV on Ni: Ni, majority 1.00 × 3, 0.99 × 2 and minority 1.00 × 3, 0.11, 0.10.", "The crystal has moments on Cu, which has no U, and in our tests on such compounds the gap in r²SCAN+U was typically a third of HSE06's."]}, "run_times": {"relaxation_and_ground_state": ["The learned potential PET-OMat, first guess at the structure, which DFT may not use (15 atoms): 7 s on 4 vCPUs (AMD EPYC).", "r²SCAN+U single point (15 atoms, 4×4×4 k-mesh, spin-polarised): 30 s on 4 vCPUs (Intel Xeon).", "r²SCAN+U single point (30 atoms, 72 k-points, spin-polarised, light settings): 26 s on 16 vCPUs (Intel Xeon).", "r²SCAN+U search for the lowest filling of the orbitals (15 atoms, 18 k-points, spin-polarised, light settings): 19 s on 4 vCPUs (Intel Xeon).", "r²SCAN+U single point, 5 runs (15 atoms): from 13 s (144 k-points, light settings) to 37 s (144 k-points, spin-polarised, light settings) on 4 vCPUs (Intel Xeon), summing to 1.9 min.", "r²SCAN+U single point, 14 runs (spin-polarised): from 9 s (15 atoms, 525 k-points) to 1.9 min (30 atoms, 144 k-points) on 16 vCPUs, summing to 6.6 min.", "r²SCAN+U relaxation, 5 runs (spin-polarised): from 18 s (30 atoms, 45 k-points, 9 steps) to 43 s (30 atoms, 48 k-points, 9 steps) on 16 vCPUs, summing to 2.5 min.", "r²SCAN+U single point with band energies, 3 runs (30 atoms, 144 k-points, spin-polarised): from 33 s (bands at 10 k-points) to 70 s (bands at 49 k-points) on 16 vCPUs (Intel Xeon), summing to 2.9 min.", "Together these used 3.5 vCPU-hours."]}}